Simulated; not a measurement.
{"property": "migration barrier of a dopant or an impurity", "host": "GeO2", "host_structure": "rutile", "guest": "S", "defect": "interstitial S", "charge": 0, "unpaired_electrons": 0, "choice_of_charge": "A rough first look in r²SCAN tried the charges +2, 0 and −2, and set aside −2, for which it had no lowest form that held its carriers. This one was taken as the lowest of the rest over part of the gap. It needn't be the stable one at a given Fermi level.", "definition": "The highest point of the lowest path that was found on which the guest can travel without end in at least one direction, counted from the defect's lowest form (a form is a relaxed local minimum), at a fixed charge and spin. As for diffusion in equilibrium, the path needn't pass through that form, though a guest that starts there has to get out of it first. The guest may take a host atom's site while that atom stays beside it (within 3.3 Å for the lowest form, unless the path has a lower one, and about 4.7 Å on the way, or 0.3 Å more in the larger cell). It leaves out the energy to form the defect, and any trapping at others.", "method": "Plane-wave PAW DFT in our DFT code, on the host's r²SCAN lattice, with the supercell fixed and all atoms free. Forms were relaxed from many starts and joined by climbing-image elastic bands, in r²SCAN at 420 eV, in 96 sites with one mean-value k-point. The search then went on from its low forms and hops in 288 sites with one mean-value k-point. In all it took 86 relaxations and 76 bands in r²SCAN. r²SCAN's barrier is from single points on the deciding structures, at 520 eV with 2×2×2 k-points. HSE06's adds to each of those the change from r²SCAN to HSE06 in the 96-site cell, where both relaxed the forms and the bands. HSE06 had no search of its own. The barrier has no spin polarisation. Single points at 420 eV, with the searches' k-points, then tested the lowest form and the highest saddle against r²SCAN's triplet and, if that lay under 2.5 eV above, against a start with opposite spins. Warnings about magnetism can come from those. There is no zero-point, thermal, spin–orbit or added dispersion term.", "known_errors": "Against measured barriers of interstitials, r²SCAN missed 13 in covalent semiconductors, mostly silicon, by 0.11 eV on average (at worst 0.75 too low); 5 of H, Li and He in TiO₂, SnO₂ and In₂O₃ by 0.42 eV on average (at worst 1.15 too low); and 10 loosely measured ones, most in nitrides, by 0.43 eV on average (at worst 1.15 too low). HSE06 did about as well. None was of a halogen or in HfO₂, ZrO₂ or Al₂O₃, and a measured barrier can include trapping or be along a harder direction. The search can miss a lower form or path. A second one, with other random starts and twice the effort, moved 3 of 97 barriers by over 0.1 eV. VASP, on the same structures, came within 0.02 eV of 18 r²SCAN barriers of closed-shell defects in hosts with a gap, on average, and 0.11 at worst.", "migration_barrier_eV": {"r2SCAN": 0.9, "HSE06": 0.88}, "r2SCAN_barrier_is_for_travel": "along [0 0 1]", "directions": {"about": "These are r²SCAN's as relaxed, and those by extent count from form A. Directions and planes are in the conventional cell, and stand for their equivalents, which together may span more dimensions than one path does. All but the lowest had a lighter search, and so are upper bounds.", "r2SCAN_barriers_by_extent_of_travel_eV": {"along [0 0 1]": 0.9, "in all three dimensions": 1.71}, "if_it_never_rests_on_a_host_site": {"r2SCAN_barrier_eV": 0.95, "from_a_form_whose_r2SCAN_energy_is_eV": 0.22, "which_is": "S 0.7 Å from a site of O, with a displaced O atom 1.6 Å from it. Nearest to the guest are 1 O at 1.58 Å."}}, "path": {"about": "Structures and energies here are r²SCAN's as relaxed, before the final single points, and energies count from form A. A letter stands for all of a form's copies by symmetry, and a hop may be taken either way. Up to five of the lowest forms are listed, with those on the path. Other atoms than those named may lie well off their sites.", "forms": {"A": {"r2SCAN_energy_eV": 0.0, "is": "S 0.6 Å from a site of O, with a displaced O atom 1.6 Å from it. Nearest to the guest are 1 O at 1.55 Å."}, "B": {"r2SCAN_energy_eV": 0.22, "is": "S 0.7 Å from a site of O, with a displaced O atom 1.6 Å from it. Nearest to the guest are 1 O at 1.58 Å."}, "C": {"r2SCAN_energy_eV": 0.6, "is": "S on a site of O, with a displaced O atom 1.5 Å from it. Nearest to the guest are 1 O at 1.52 Å."}, "D": {"r2SCAN_energy_eV": 0.76, "is": "S between the sites. Nearest to the guest are 2 O at 1.82 to 1.83 Å and 1 Ge at 2.05 Å."}, "E": {"r2SCAN_energy_eV": 1.17, "is": "S between the sites. Nearest to the guest are 1 O at 1.67 Å and 1 Ge at 2.07 Å."}}, "hops": [{"hop": 1, "between": ["B", "A"], "largest_moves": "O by 1.0 Å and S by 0.4 Å", "r2SCAN_energies_along_it_eV": [0.22, 0.9, 0.76, 0.64, 0.0], "is_the_highest": true}, {"hop": 2, "between": ["A", "B"], "largest_moves": "S by 1.7 Å", "r2SCAN_energies_along_it_eV": [0.0, 0.33, 0.77, 0.76, 0.46, 0.22]}], "a_sequence_of_hops_that_repeats": [1, 2], "at_the_highest_saddle": "Nearest to the guest are 1 O at 1.70 Å, 1 Ge at 2.06 Å and 1 O at 2.07 Å."}, "r2SCAN_as_relaxed_by_sites_in_the_supercell_eV": {"96": 0.79, "288": 0.9, "96, for the larger cell's form and saddle": 0.79}, "structures": {"about": "The cells are the host's r²SCAN ones. The atoms are those within 4.5 Å of the guest, in Å from it, as r²SCAN relaxed them. The saddle needn't lie beside the lowest form.", "space_group": "P4_2/mnm (136)", "conventional_cell_ang": [[4.41, 0.0, 0.0], [0.0, 4.41, 0.0], [0.0, 0.0, 2.87]], "supercell_ang": [[8.821, 8.821, 8.609], [8.821, -8.821, -8.609], [-8.821, 8.821, -8.609]], "lowest_form": ["S 0.00 0.00 0.00", "O 0.44 1.49 0.00", "Ge 1.38 -0.57 -1.51", "Ge 1.38 -0.57 1.52", "O -0.11 -1.98 -1.46", "O -0.11 -1.98 1.46", "Ge -1.17 2.23 0.00", "O -1.88 1.06 -1.40", "O -1.88 1.06 1.40", "O 2.22 -1.39 0.00", "O -2.38 -1.31 0.00", "O 0.35 0.44 -2.87", "O 0.35 0.44 2.87", "Ge -1.03 -2.75 0.00", "O 2.56 0.91 -1.43", "O 2.56 0.91 1.43", "O -0.36 2.99 -1.55", "O -0.36 2.99 1.56", "Ge -3.20 -0.39 -1.42", "Ge -3.20 -0.39 1.42", "Ge -1.02 1.84 -2.86", "Ge -1.02 1.84 2.86", "O 2.07 3.23 0.00", "Ge 3.38 1.82 0.00", "O 2.09 -1.32 -2.95", "O 2.09 -1.32 2.95", "O -2.33 -1.25 -2.84", "O -2.33 -1.25 2.84", "Ge -1.03 -2.67 -2.87", "Ge -1.03 -2.67 2.87", "O 0.33 -4.06 0.00", "O -4.06 0.47 0.00", "O -2.54 3.29 0.00", "O -1.92 -3.53 -1.44", "O -1.92 -3.53 1.44", "Ge 3.46 -2.71 0.00", "Ge 1.18 4.07 -1.45", "Ge 1.18 4.07 1.45", "Ge 1.14 -0.39 -4.32", "Ge 1.14 -0.39 4.32"], "highest_saddle": ["S 0.00 0.00 0.00", "O 0.79 -1.13 1.00", "Ge 1.76 0.22 -1.04", "O 0.01 1.81 -1.01", "Ge -0.93 -2.19 0.53", "Ge 1.49 0.23 2.04", "O -1.93 -1.35 -0.98", "O -2.24 1.13 0.50", "O 0.10 1.63 2.00", "O 0.58 -0.69 -2.49", "O 2.40 1.03 0.56", "Ge -0.83 2.51 0.51", "O -1.68 -1.17 1.93", "O 0.04 -2.84 -0.91", "Ge -0.82 -1.98 -2.37", "O 2.83 -1.19 -0.92", "Ge -3.07 0.19 -0.94", "O -2.17 1.05 -2.35", "O 2.31 1.10 -2.45", "O 0.56 -0.65 3.45", "Ge -0.88 2.50 -2.39", "Ge -3.03 0.23 1.94", "O -0.10 -3.05 2.01", "O 2.90 -1.10 2.00", "O 0.54 3.81 0.52", "O -1.74 3.36 -0.92", "O -3.90 -0.64 0.52", "Ge -0.81 -2.01 3.39", "O 2.26 -3.35 0.54", "Ge 1.34 0.19 -3.85", "O 0.03 1.58 -3.80", "O -2.23 -3.43 0.52", "O -2.15 1.06 3.37", "O -1.67 3.29 1.96", "Ge 3.66 -2.03 0.55", "Ge -0.79 2.42 3.39", "O 2.29 1.08 3.44", "O -1.69 -1.15 -3.81", "O 2.74 3.26 -0.92", "Ge 3.64 2.44 0.53"]}, "warnings_in_any_run_including_those_set_aside": {"cutoff_below_recommended": "The cutoff of 420 eV is below the recommended 500 eV.", "lost_moment": "An atom or the cell lost its initial magnetic moment.", "barrier_in_doubt": "The path is highest at an end point, so it has no barrier, to the accuracy of force_tolerance.", "neb_end_point": "The last end point is at least 0.519 eV higher than another geometry on the same side of the energy maximum, so the barrier from this end point is underestimated."}, "run_times": ["a first look at one charge, with several r²SCAN relaxations side by side, in our DFT code (97 atoms): 402 s on 16 vCPUs (AMD EPYC).", "a stretch of the search, which is many r²SCAN relaxations and elastic bands, in our DFT code, 3 runs (97 to 289 atoms): 5,381 to 6,696 s each on 16 vCPUs (AMD EPYC).", "r²SCAN single point, in our DFT code, 2 runs (97 atoms): 18 to 22 s each on 16 vCPUs (AMD EPYC).", "r²SCAN single point, at the higher cutoff and on the finer mesh, in our DFT code, 3 runs (289 atoms): 344 to 441 s each on 16 vCPUs (AMD EPYC).", "relaxations in r²SCAN and then in HSE06, in our DFT code (97 atoms): 89 s on 16 vCPUs (AMD EPYC).", "elastic bands in r²SCAN and then in HSE06, with their ends' relaxations, in our DFT code, 2 runs (97 atoms): 472 to 521 s each on 16 vCPUs (AMD EPYC).", "HSE06 single point, in our DFT code (97 atoms): 56 s on 16 vCPUs (AMD EPYC).", "r²SCAN single points that test a closed shell against spin-polarised states, in our DFT code (289 atoms): 563 s on 16 vCPUs (AMD EPYC).", "r²SCAN and HSE06 single points that test a closed shell against spin-polarised states, in our DFT code, 2 runs (97 atoms): 173 to 204 s each on 16 vCPUs (AMD EPYC)."]}